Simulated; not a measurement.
{"formula": "CaGa2O4", "space_group": "Pna2_1", "property": "point defect", "of": {"defect": "Mg on Ga's site", "site": ["Ga", "4a", 0.1517, 0.2399, 0.3458]}, "method": {"name": "HSE06 supercell at one k-point, with the atoms held where r²SCAN left them after a search in PBEsol, and corrected for its size", "program": "VASP 6.6.1, with our DFT code for the band gap and the permittivities, and pydefect 0.10.1 for the correction", "known_error": "Only two deep acceptors' levels were checked, which were 0.06 and 0.13 eV deeper than measured."}, "notes": ["Only the nearest neighbours are listed, so longer bonds may be left out.", "The remaining notes are on the crystal's structure and ground state.", "The gap in r²SCAN is typically 20 to 30% too narrow, by our tests."], "caution": "Some of these results are doubtful; see the notes after them.", "values": {"host_band_gap_eV": 4.87, "stable_charges": [2, 0, -1], "transition_levels": [{"charges": "+2/0", "above_valence_band_eV": 0.87, "below_conduction_band_eV": 4.0}, {"charges": "0/-1", "above_valence_band_eV": 1.26, "below_conduction_band_eV": 3.6}]}, "structure": {"cell": {"a": 10.329, "b": 7.727, "c": 9.133}, "sites": [["Ca", "4a", 0.1144, 0.0027, 0], ["Ca", "4a", 0.1796, 0.4933, 0.0482], ["Ga", "4a", 0.094, 0.6853, 0.6717], ["Ga", "4a", 0.1166, 0.2838, 0.6729], ["Ga", "4a", 0.129, 0.6917, 0.3448], ["Ga", "4a", 0.1517, 0.2399, 0.3458], ["O", "4a", 0.0314, 0.4764, 0.6081], ["O", "4a", 0.0423, 0.2404, 0.8529], ["O", "4a", 0.047, 0.1729, 0.1944], ["O", "4a", 0.0921, 0.1338, 0.5157], ["O", "4a", 0.1798, 0.6578, 0.8443], ["O", "4a", 0.1974, 0.4706, 0.3193], ["O", "4a", 0.2058, 0.7455, 0.5223], ["O", "4a", 0.2037, 0.7946, 0.1789]], "relaxed_in": "r²SCAN", "starting_structure": "a measured one from the Crystallography Open Database"}, "ground_state": {"method": "r²SCAN", "program": "our DFT code", "energy_above_hull_meV_per_atom": 0, "magnetic_order": "none"}, "notes_on_the_results": {"notes": ["Charges from +3 to −1 were calculated, in a supercell of 112 atoms whose images lie 12.0 Å apart. There, at one mean-value k-point, away from Γ, VASP relaxed 20 defect structures with PBEsol, and then, with r²SCAN, the best at each charge that the defect held. A relaxation stops, often at its first step in the second functional, once it is predicted to gain under 4 meV more in the first or 8 meV in the second, and that gain is counted. One that runs out of steps may have up to 50 meV left. The size correction (after Kumagai and Oba) uses a static permittivity of 10.7 to 12.6 by axis. Of three sites it is on the one that is lowest at a charge of −1, by 0.06 and 0.24 eV in PBEsol. Its other charges were started only there, and on another site its levels may differ. Of the four sites that Ga has, only three were calculated.", "VASP then ran HSE06 on five of the defect's structures and on the perfect cell, with the atoms held. Those are the states that were stable in r²SCAN or might become so, and the hybrid hasn't tested any other charge. The valence-band top is the perfect cell's highest level, moved by r²SCAN's step from its k-point to the true top, and the gap of 4.9 eV is HSE06's by our DFT code.", "As the Fermi level rises through the gap, the defect's charge goes from +2 to 0, then −1. (+2/0) lies 0.87 eV above the valence-band top and 4.00 eV below the conduction-band bottom. It takes more than one electron at once (negative U), and there the charge +1 lies 0.67 eV higher. (0/−1) lies 1.26 eV above the valence-band top and 3.60 eV below the conduction-band bottom.", "Counting from the valence-band top, the study from r²SCAN's energies, in the same gap, has (+2/0) at 0.73 eV; (0/−1) at 1.36 eV.", "At a charge of −1, it has 4 O at 1.91 to 1.97 Å, where Ga had 4 O at 1.83 to 1.86 Å. At a charge of 0, with one unpaired electron and 89% of the atoms' spin on two O, it has 4 O at 1.90 to 1.97 Å, where Ga had 4 O at 1.83 to 1.86 Å. At a charge of +2, with one unpaired electron and 94% of the atoms' spin on two O, it has 5 O at 1.98 to 2.18 Å, where Ga had 4 O at 1.83 to 1.86 Å (of which 1 O is now 2.75 Å away), and lies 1.3 Å off the site, and one O atom has moved 1.2 Å towards the defect's site, and two O have formed a bond of 1.36 Å.", "At a charge of +2, HSE06 leaves a force of 1.5 eV/Å, net of any in the perfect cell, on an atom, so that state might gain up to some tenths of an eV by relaxing.", "In the study in r²SCAN, the last hole at a charge of +2 is bound hardly more deeply, if at all, than one that traps itself in the perfect crystal, which gains 1.08 eV with its self-interaction avoided. So it may belong or pass to the host, and that charge may not be stable. HSE06 often makes so wide a gap too narrow, by a few tenths of an eV or, in the widest, by over 2 eV, so levels may lie further from one edge or both than is given, and one just inside the true gap may be missed."]}, "run_times": {"this_property": ["Our DFT code, r²SCAN single point (56 atoms, 3×3×3 k-mesh): 32 s on 4 vCPUs (AMD EPYC 9R05).", "Our DFT code, HSE06 single point (56 atoms, 8 k-points): 94 s on 32 vCPUs (AMD EPYC).", "Our DFT code, r²SCAN single point with band energies (56 atoms, 36 k-points, bands at 4 k-points): 30 s on 16 vCPUs (Intel Xeon).", "Our DFT code, r²SCAN DFPT Γ-point phonons, permittivity and Born charges with their ground state (56 atoms, 3×3×3 k-mesh, further k-points of its own for the field's response): 15 min on 16 vCPUs (Intel Xeon).", "pydefect, finite-size charge corrections, 26 runs: 2 to 4 s each on 4 vCPUs, summing to 70 s.", "Its runs, timed or not, include those on the perfect crystal, and the semilocal search for the defect's structures."]}}